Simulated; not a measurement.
{"formula": "MgFe2O4", "space_group": "Imma", "property": "relaxed structure and ground state", "method": {"name": "PBE+U (U = 3.5 eV on Fe)", "program": "dft", "in_general": "The crystal is relaxed with density functional theory in a plane-wave PAW code, using PBE+U, with spin. That is PBE, a GGA functional, with Dudarev's U of 2.4 eV on V, 2.8 eV on Cr, 3.9 eV on Mn, 3.5 eV on Fe, 3.32 eV on Co, 6.2 eV on Ni, 4.38 eV on Mo and 6.2 eV on W. DFT starts from a learned potential's guess (PET-MAD or PET-OMat) where that lies near the starting structure, and from the starting structure too where the guess goes far. A few collinear magnetic orders are tried wherever a moment survives, and the relaxation keeps the starting symmetry unless such an order, or an order of the orbitals, lowers it. All this is at 0 K, for perfectly ordered crystals, without zero-point energy, spin–orbit coupling or long-range dispersion forces. Each U acts on the metal's d orbitals, made orthogonal to its neighbours' orbitals. The values are those that Wang et al. use (2021, Sci. Rep. 11, 15496), but we refitted V's, Cr's and Fe's to measured enthalpies, since theirs act on other orbitals and are too strong on these. With a U the d electrons can settle in several states, so the DFT code searches for the lowest within the cell. Where its orbitals have less symmetry than the crystal, the atoms are free to follow.", "caveats": ["The reference energies of O₂, F₂, Cl₂ and each metal with a U, and most values of U, were fitted to measured formation enthalpies, which may have included this crystal's.", "The real crystal is a cubic spinel that is mostly inverse, with Mg and Fe mixed on the octahedral sites. This is an ordered model of the wholly inverse one, in Imma, whose a and b axes lie at 45° to the cube's."]}, "structure": {"cell": {"a": 5.989, "b": 5.995, "c": 8.446}, "sites": [["Mg", "4a", 0, 0, 0], ["Fe", "4c", 0.25, 0.25, 0.25], ["Fe", "4e", 0, 0.25, 0.619], ["O", "8h", 0, 0.0126, 0.2487], ["O", "8i", 0.2407, 0.25, 0.0119]], "relaxed_in": "PBE+U (U = 3.5 eV on Fe)", "starting_structure": "a guess, made by putting its elements into the structure of NiFe2O4 from the Materials Project", "before_relaxation": {"space_group": "Imma", "cell": {"a": 5.936, "b": 5.939, "c": 8.341}, "sites": [["Mg", "4a", 0, 0, 0], ["Fe", "4c", 0.25, 0.25, 0.25], ["Fe", "4e", 0, 0.25, 0.6225], ["O", "8h", 0, 0.0135, 0.2477], ["O", "8i", 0.2404, 0.25, 0.0084]]}}, "values": {"volume_Å3_per_atom": 10.83, "density_g_per_cm3": 4.38, "formation_energy_eV_per_atom": -2.056, "band_gap_eV": 1.31, "least_direct_gap_eV": 1.74, "magnetic_order": "ferrimagnetic", "net_spin_moment_μB_per_formula_unit": 0.0, "largest_atomic_spin_moment_μB": 3.84}, "notes_on_the_results": {"notes": ["Relaxed MgFe₂O₄: space group Imma, 14 atoms in the primitive cell, 10.83 Å³ per atom, 4.38 g/cm³", "Neighbours: Mg has 6 O (4 at 2.08 and 2 at 2.10 Å) [MgO₆ octahedron, angles 86 to 94°]. Fe1 has 6 O (2 at 2.01 and 4 at 2.07 Å) [FeO₆ octahedron]. Fe2 has 4 O (2 at 1.91 and 2 at 1.93 Å) [FeO₄ tetrahedron]. O1 has 3 Fe (1 at 1.93 and 2 at 2.07 Å) and 1 Mg at 2.10 Å. O2 has 2 Fe at 1.91 and 2.01 Å and 2 Mg at 2.08 Å. The shortest Mg–Fe distance is 2.99 Å, Fe–Fe 2.99 Å and Mg–Mg 3.00 Å.", "Formation energy: −2.056 eV per atom, from hcp Mg (space group P6_3/mmc), Fe's fitted energy and O₂'s fitted energy.", "Magnetism: ferrimagnetic, with no net moment. Spins are parallel out to 2.99 Å, and opposed in all of the Fe1–Fe2 pairs at 3.46 Å and in all at 3.53 Å. The moments within atomic spheres, whose radii are about 0.4 of each atom's shortest bond and so grow with it, are Fe1 3.84, Fe2 −3.67, O1 0.05, O2 −0.05 μB.", "This is the lowest state found from 13 collinear starts. On the structure relaxed from parallel spins, rougher runs with fewer k-points give the states these energies in meV per Fe, by the share of pairs that are opposed: this order (none of Fe1–Fe1 at 3.01 Å, all of Fe1–Fe2 at 3.47 Å, all at 3.55 Å and none of Fe2–Fe2 at 3.61 Å), −240; none of Fe1–Fe1 at 3.01 Å, all of Fe1–Fe2 at 3.47 Å, half at 3.55 Å and half of Fe2–Fe2 at 3.61 Å, −182; none of Fe1–Fe1 at 3.01 Å, none of Fe1–Fe2 at 3.47 Å, all at 3.55 Å and all of Fe2–Fe2 at 3.61 Å, −159; all of Fe1–Fe1 at 3.01 Å, half of Fe1–Fe2 at 3.47 Å, half at 3.55 Å and none of Fe2–Fe2 at 3.61 Å, −143; parallel, 0. With each relaxed and with the full k-points, this state lies 253 meV per Fe below parallel spins. The list leaves out further states, from −140 up.", "Occupations of the d shells' natural orbitals, out of 1 for each spin, with U = 3.5 eV on Fe: Fe1, majority 1.00 × 3, 0.99, 0.98 and minority 0.31, 0.29, 0.11 × 2, 0.08; Fe2, majority 1.00 × 2, 0.99 × 3 and minority 0.23 × 2, 0.22, 0.14, 0.13.", "Band gap (PBE+U): 1.31 eV, from the top of the valence bands at Γ in the spin of the positive moments to the bottom of the conduction bands at Γ in the other. The least direct gap within one spin is 1.74 eV, at Γ."]}, "run_times": {"this_calculation": ["The learned potential PET-OMat, first guess at the structure, which DFT may not use (14 atoms): 10 s on 4 vCPUs (AMD EPYC).", "PBE+U single point, 17 runs: from 5 s (14 atoms, 48 k-points, light settings) to 15 s (14 atoms, 6×6×6 k-mesh, spin-polarised) on 4 vCPUs (AMD EPYC), summing to 2.7 min.", "PBE+U single point (28 atoms, 32 k-points, spin-polarised, light settings): 39 s on 16 vCPUs (Intel Xeon).", "PBE+U relaxation (14 atoms, 5×5×5 k-mesh, spin-polarised, 6 steps): 9 s on 16 vCPUs (AMD EPYC).", "PBE+U relaxation (14 atoms, 4×4×4 k-mesh, spin-polarised, 6 steps): 12 s on 4 vCPUs (AMD EPYC).", "PBE+U single point with band energies (14 atoms, 300 k-points, bands at 93 k-points, spin-polarised): 11 s on 16 vCPUs (Intel Xeon).", "PBE+U single point with band energies (14 atoms, 300 k-points, bands at 4 k-points, spin-polarised): 15 s on 4 vCPUs (AMD EPYC).", "Together these used 29 vCPU-minutes."]}}